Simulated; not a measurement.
{"film": "amorphous In–Ga–Zn oxide (In:Ga:Zn = 3:1:1)", "defect": "one H in an oxygen vacancy", "method": "Plane-wave PAW DFT in VASP 6.6.1, with the potentials In_d, Ga_d_GW, Zn, O and H, at 450 eV, in a periodic amorphous cell of about 72 metal atoms, made self-consistent at the one k-point (¼, ¼, ¼). Each run begins with a rough one in PBEsol, which in a charged cell gives a BRMIX warning, as it starts from neutral atoms. Every run is a single point at a structure that r²SCAN relaxed in our DFT code, in a cell that a learned potential had quenched. A defect's structure is a minimum from a search about one site. It needn't be the lowest there, nor its charge the stable one. The cell has one defect for about 100 O, and a uniform background cancels any charge. Its O are matched to the perfect film's by the least movement, which also names any vacant site, and a distance from the defect is from the nearest of that site and its H. r²SCAN and LAK are meta-GGAs, and HSE06 is a screened hybrid. A quadrupole coupling, as NMR sees it, is C_Q = eQV_zz/h, where V_zz is the largest principal value in size of the electric field gradient at the nucleus, with the atoms at rest and no spin. η is that tensor's asymmetry, from 0 to 1, and near 1 the sign of C_Q means little. Q is 2.85783 for ²H, −25.58 for ¹⁷O, 772 for ¹¹⁵In, 107 for ⁷¹Ga and 122 for ⁶⁷Zn, in mb (Pyykkö, Mol. Phys. 116, 1328, 2018), the last good to 8%. The cores are frozen, so their polarisation is left out. The atoms described are any H, any hydroxyl's O, the nearest metal to any H on metal and, where electrons are trapped, the nearby metal or pair of metals whose spheres gain most s electrons in r²SCAN. Beside an H, those must also match the metals that hold the electrons in our DFT code. If that leaves no O or no metal, the most changed one is added, which is that within 4 Å whose 1s level the defect moves most, up or down. In, Ga and Zn count as bonded to O within 2.65, 2.35 and 2.5 Å, and to H within 2.45, 2.2 and 2.25, and H to O within 1.3.", "film's_making": "The film is modelled by 8 cubic, periodic and stoichiometric cells of 168 atoms, with no surface and no hydrogen of their own. A learned potential cooled each from a melt, at 10 K/ps from 1,900 to 700 K, at no pressure. r²SCAN relaxed the cells to zero pressure, though a cube keeps a shear stress of about 1 GPa, and aged them: it put a vacancy (neutral, and +2) or a proton at each O, or a hydride beside each metal atom, relaxed, undid that and relaxed again, and kept any form that was over 0.04 eV lower with no O–O or metal–metal bond. A wider search can still find lower ones. A sputtered or ALD film isn't made so, and its structure may differ.", "known_errors": "Against PySCF's r²SCAN with all electrons in 11 small molecules, the gradients at In, Ga and Zn were on average 10 to 12% too small with the usual potentials, and 2 to 4% with semicore ones, which free the next s and p shells. With either they were about 4% too small at O, and 3% too large at H. In four cells of amorphous InGaZnO₄, semicore potentials raised In's by 10%, Ga's by 9% and Zn's by 4%. No value here is corrected for that. In five defects' cells with the usual potentials, a cutoff of 600 eV or four k-points moved an element's in r²SCAN by under 1% on average. No larger cell was tried, and no second code has repeated a film.", "lab_check": "Against seven measured couplings of Zn, Ga and O in crystalline oxides and hydroxides, r²SCAN's median miss was 20%, which misses our bar of 15%, LAK's 20% and HSE06's 18%. r²SCAN's were 20 to 26% too small at three Ga, 43% at the one Zn, and up to 17% too large at three O. With semicore potentials, which we tried afterwards, its median miss was 18%. We found none at In or H, or in a film.", "series": "Quadrupole couplings: single H atoms in oxygen vacancies in amorphous In–Ga–Zn oxide (In:Ga:Zn = 3:1:1)", "cell": {"name": "cell 7, site 115", "atoms_with_no_defect": "In42 Ga14 Zn14 O98", "side_Å": 12.91, "film's_density_g/cm³": 6.27}, "charge": "+1", "hydrogen_is": "H on metal", "metals_about_the_vacant_site_in_the_perfect_film": "In2GaZn", "atoms_within_4_Å_of_the_defect_or_described_below,_by_their_numbers_in_this_cell,_xyz_in_Å": "the vacant site: 0.14 0.15 -0.17; H 167: 0.00 0.00 0.00; Ga 47: -0.71 -1.30 -0.51; In 8: 1.12 1.45 1.26; In 39: 1.48 0.16 -2.02; O 152: 0.14 -1.39 -2.21; O 116: -0.41 0.68 2.44; O 139: 2.49 1.17 -0.44; O 129: 0.14 2.84 0.01; Zn 64: -1.47 2.03 -1.24; O 76: -2.47 1.14 0.18; O 77: 0.00 1.68 -2.46; O 95: 2.03 -0.31 1.92; O 91: -0.38 -2.89 0.34; O 151: -2.37 -1.25 -1.24; Ga 50: -2.16 0.69 1.96; O 154: 2.46 -2.11 -0.76; O 159: -2.75 -1.12 1.76; In 1: 3.54 -0.65 0.58; In 15: 0.79 -0.69 3.57; In 25: 1.20 3.37 -1.80", "about_this_form": ["The film doesn't go back once this defect is undone, so its changes include a lasting rearrangement."], "nuclei": [{"nucleus": "²H of atom 167", "is": "an H on metal", "neighbours_(and_how_many_O_each_metal_has)": "Ga at 1.56 Å (3 O), In at 2.23 Å (5 O); nearest O at 2.56 and 2.61 Å", "C_Q_MHz": {"r²SCAN": 0.088, "LAK": 0.092, "HSE06": 0.09}, "η": {"r²SCAN": 0.11, "LAK": 0.11, "HSE06": 0.1}}, {"nucleus": "¹⁷O of atom 95", "is": "the most changed O within 4 Å", "neighbours_(and_how_many_O_each_metal_has)": "In at 2.04 Å (6 O), In at 2.10 Å (5 O), In at 2.10 Å (6 O)", "from_the_defect_Å": 2.81, "in_the_perfect_film": "In at 2.05 Å (6 O), In at 2.12 Å (6 O), In at 2.15 Å (6 O), In at 2.53 Å (6 O)", "moved_from_there_Å": 0.5, "in_the_perfect_film_in_r²SCAN": {"C_Q_MHz": -2.41, "η": 0.38}, "C_Q_MHz": {"r²SCAN": 4.49, "LAK": 4.05, "HSE06": 4.77}, "η": {"r²SCAN": 0.72, "LAK": 0.74, "HSE06": 0.72}}, {"nucleus": "⁷¹Ga of atom 47", "is": "the nearest metal to an H on metal", "neighbours": "O at 1.82, 1.82 and 1.91 Å; H at 1.56 Å; nearest metal In at 3.01 Å", "from_the_defect_Å": 1.56, "in_the_perfect_film": "O at 1.80, 1.82, 1.82 and 1.92 Å; nearest metal In at 2.95 Å", "moved_from_there_Å": 0.12, "in_the_perfect_film_in_r²SCAN": {"C_Q_MHz": 24.2, "η": 0.19}, "C_Q_MHz": {"r²SCAN": 23.6, "LAK": 23.8, "HSE06": 24.3}, "η": {"r²SCAN": 0.48, "LAK": 0.46, "HSE06": 0.46}}], "other_atoms_within_4_Å": {"columns": "the atom (and its neighbours), its distance from the defect in Å, C_Q in MHz in the perfect film in r²SCAN, the same here in r²SCAN, LAK and HSE06, and η here in r²SCAN", "rows": ["In 8 (5 O and 1 H, was 6 O) 2.17 150 232 230 245 0.53", "In 39 (4 O, was 6 O) 2.28 279 281 279 294 0.90", "O 152 (In2GaZn) 2.55 2.04 3.21 3.09 3.28 0.67", "O 116 (In2Ga) 2.56 5.37 5.71 5.37 5.87 0.25", "O 139 (In4) 2.58 2.05 -2.99 -2.84 -3.12 0.49", "O 129 (In3Zn) 2.70 2.76 2.96 2.77 3.14 0.51", "Zn 64 (5 O) 2.70 -27.8 -25.6 -26.1 -26.7 0.45", "O 76 (InGa2Zn) 2.73 3.36 -3.95 -3.82 -4.03 0.59", "O 77 (In3Zn) 2.76 -1.93 -2.58 -2.47 -2.67 0.30", "O 91 (In3Ga, was In2Ga) 2.93 3.77 3.50 3.29 3.70 0.40", "O 151 (In2Ga) 2.95 5.08 5.03 4.65 5.31 0.13", "Ga 50 (4 O) 2.99 -13.9 14.6 14.6 15.2 0.99", "O 154 (In3, was In4) 3.30 3.98 4.18 3.97 4.33 0.36", "O 159 (In3Ga) 3.45 -1.97 -1.85 -1.78 -1.89 0.35", "In 1 (6 O) 3.57 286 -288 -288 -304 0.91", "In 15 (6 O) 3.72 223 242 241 255 0.18", "In 25 (5 O) 3.76 281 307 303 325 0.81"]}, "run_times": ["r²SCAN ground state, with core levels and field gradients, in VASP, 2 runs (168 atoms): 625 to 654 s each on 16 vCPUs (AMD EPYC, Intel Xeon).", "LAK ground state, with core levels and field gradients, in VASP (168 atoms): 1,034 s on 16 vCPUs (AMD EPYC).", "HSE06 ground state, with core levels and field gradients, in VASP (168 atoms): 2,882 s on 16 vCPUs (AMD EPYC)."]}